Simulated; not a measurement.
{"formula": "Sc8P3NS3", "space_group": "R-3m", "property": "plasma frequency and Fermi velocity", "method": {"name": "r²SCAN", "program": "The DFT code and BoltzTraP2 26.3.1", "known_error": "In our tests on 28 metals, its plasma frequencies missed the measured ones by 13% in the median and were mostly too high, most of all in the magnets Fe and FeSn, at 1.7 and 2.6 times the measured."}, "notes": ["BoltzTraP2 interpolated the bands from 1469 irreducible k-points. The sums over the Fermi surface are at 300 K, without spin–orbit coupling. The plasma frequency is Drude's, unscreened. All electrons are taken to have one mean free path λ, which isn't calculated. Correlations that make electrons heavier are left out."], "values": {"plasma_frequency_eV": 2.93, "rms_fermi_velocity_1e5_m_per_s": 3.26, "resistivity_times_mean_free_path_1e-16_ohm_m2": 20.6, "lowest_plasma_frequency_eV": 2.72, "highest_plasma_frequency_eV": 3.03, "resistivity_times_mean_free_path_along_best_axis_1e-16_ohm_m2": 19.5, "resistivity_times_mean_free_path_along_worst_axis_1e-16_ohm_m2": 23.3}, "structure": {"cell": {"a": 7.306, "c": 17.952}, "sites": [["Sc", "6c", 0, 0, 0.2468], ["Sc", "18h", 0.1504, 0.8496, 0.5735], ["P", "9d", 0.5, 0, 0.5], ["N", "3b", 0, 0, 0.5], ["S", "9e", 0.5, 0, 0]], "relaxed_in": "r²SCAN", "starting_structure": "a calculated one from the Alexandria database"}, "ground_state": {"method": "r²SCAN", "program": "dft", "energy_above_hull_meV_per_atom": 80, "magnetic_order": "none"}, "notes_on_the_results": {"notes": ["The plasma frequency is 3.03 eV in the ab plane and 2.72 along c, with a root mean square of 2.93. On their own k-mesh, these sums have 0.57 states per eV and atom at the Fermi level.", "The resistivity times λ is 19.5 × 10⁻¹⁶ Ω m² in the ab plane and 23.3 along c, with a harmonic mean of 20.6."]}, "run_times": {"this_property": ["r²SCAN single point with band energies, 9 runs (15 atoms, 196 k-points): from 10 s (bands at 40 k-points) to 87 s (bands at 1,469 k-points) on 16 vCPUs, summing to 5.4 min.", "BoltzTraP2, band interpolation and Boltzmann transport, 5 runs (15 atoms, 5 bands): from 2 s (40 irreducible k-points) to 13 s (1,469 irreducible k-points) on 4 vCPUs (AMD EPYC), summing to 24 s.", "Together these used 87 vCPU-minutes."]}}